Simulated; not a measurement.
{"material": "amorphous Ti₇₂Ta₂₈ oxide", "nominal_atomic_percent": {"O": 68.15, "Ta": 8.92, "Ti": 22.93}, "how_its_cells_were_made": "The learned potential PET-MAD-S 1.6 cooled 6 melts of about 100 atoms (starting temperature 3500 to 4200 K) at 78 to 92 K/ps, with its pressure corrected to DFT's, to 45% of their starting temperature, and then to 300 K in a few ps. VASP, in r²SCAN+rVV10 without spin, then relaxed each glass's atoms and volume at 0 K. Springs kept the hot anions from pairing. So fast a quench leaves more disorder than a real glass has, and the composition may really crystallise or unmix.", "cell": "Number 1 of 6. One cell's values scatter about the glass's.", "atoms_in_the_cell": {"O": 66, "Ta": 8, "Ti": 23}, "structure": {"method": "A learned potential's quench, last relaxed in r²SCAN+rVV10 by our DFT code.", "cubic_cell_side_angstrom": 10.371, "positions_angstrom": {"O": [[4.61, 7.24, 3.84], [10.1, 3.01, 7.11], [3.48, 8.22, 1.25], [1.1, 8.61, 7.63], [7.57, 2.89, 3.71], [4.23, 1.46, 8.68], [7.88, 5.55, 3.3], [9.22, 7.57, 2.15], [9.25, 9.04, 9.96], [5.8, 2.03, 5.37], [1.25, 6.42, 3.21], [5.85, 7.72, 0.23], [2.62, 2.55, 1.7], [7.83, 4.95, 7.03], [6.36, 2.83, 7.69], [4.91, 5.69, 1.68], [9.26, 1.2, 9.13], [9.27, 0.78, 4.06], [6.21, 10.17, 7.58], [4.72, 7.8, 6.63], [9.12, 8.85, 6.96], [3.87, 9.1, 8.82], [6.76, 8.06, 2.51], [0.96, 8.63, 1.84], [3.69, 2.82, 6.47], [8.69, 4.05, 9.31], [7.03, 7.2, 5.39], [9.02, 4.06, 5.24], [6.11, 0.69, 2.89], [1.01, 9.56, 4.61], [0.72, 6.88, 9.99], [3.03, 6.73, 8.39], [3.64, 5.36, 5.71], [2.98, 4.56, 3.57], [8.62, 10.01, 1.82], [9.38, 6.5, 7.99], [9.14, 2.27, 1.3], [10.34, 6.45, 5.55], [2.96, 3.86, 8.79], [1.56, 1.82, 8.34], [6.95, 9.81, 5.11], [6.88, 7.69, 8.12], [0.84, 4.78, 8.12], [4.1, 0.71, 0.83], [1.24, 1.69, 5.66], [2.17, 7.52, 5.69], [9.91, 4.95, 1.6], [2.35, 5.34, 0.9], [8.21, 6.68, 0.01], [0.89, 0.63, 2.41], [7.03, 4.07, 1.07], [9.25, 8.46, 4.4], [8.2, 1.78, 5.95], [6.11, 5.1, 9.11], [5.85, 4.64, 5.12], [1.22, 4.35, 5.68], [6.89, 1.83, 10.26], [3.31, 10.13, 6.28], [1.85, 0.38, 0.01], [0.96, 3.0, 10.37], [3.28, 10.17, 3.13], [4.94, 3.23, 2.92], [4.45, 3.3, 0.3], [0.06, 3.16, 3.44], [3.39, 1.9, 4.21], [6.94, 9.77, 10.22]], "Ta": [[5.71, 8.85, 9.05], [4.43, 1.36, 2.58], [8.34, 3.98, 2.33], [2.89, 1.95, 9.96], [1.94, 3.21, 7.15], [7.22, 3.5, 5.9], [2.1, 5.57, 9.38], [0.65, 2.37, 1.88]], "Ti": [[7.35, 8.74, 6.53], [4.95, 7.44, 1.95], [9.9, 2.28, 5.15], [10.07, 8.04, 8.75], [6.11, 3.44, 9.9], [8.26, 0.74, 0.21], [2.43, 0.39, 4.88], [10.0, 2.79, 8.99], [3.72, 4.37, 1.85], [7.39, 0.96, 4.28], [5.26, 1.47, 7.17], [1.94, 5.86, 4.82], [9.8, 5.08, 6.69], [4.21, 3.63, 4.75], [7.93, 7.28, 3.69], [10.0, 9.48, 2.94], [7.81, 5.65, 8.9], [0.45, 6.55, 1.63], [7.83, 8.23, 0.81], [3.09, 8.42, 7.26], [0.31, 8.3, 5.8], [5.11, 6.54, 5.37], [2.42, 9.69, 1.44]]}}, "density": {"method": "The volume that VASP's r²SCAN+rVV10 gave after the learned potential's quench.", "known_error": "It was 4% from the measured density (root mean square) in 45 oxide glasses and dense films.", "g_per_cm3": 5.37}, "thermal_conductivity": {"method": "Calculated by the harmonic theory of Allen and Feldman, in r²SCAN+rVV10 without spin, by our plane-wave PAW DFT code. That relaxed the cell's atoms again at its volume, to 0.003 eV/Å, and found its force constants by perturbation theory, at 500 eV and Γ. They were interpolated to 4×4×4 wavevectors, with the long-ranged forces of the Born charges. A mode's diffusivity sums its couplings to the others by the heat flux, and we gave that sum's delta function a Gaussian's standard deviation of 1.3 meV, which is four spacings of the lower half of the modes. The modes have Bose–Einstein statistics, and the structure is frozen at every temperature. Anharmonicity, the long free paths of sound waves, any electrons' heat and a film's interfaces are left out.", "known_error": "It usually reads low, and it failed its check on films. For about 55 bulk oxide glasses at room temperature, it gave a median 0.8 of the measured value, and 0.65 to 1.1 for eight in ten. About a quarter of those were measured as diffusivities, which we multiplied by our own heat capacities. For 19 oxide and nitride films the median was 0.8 too, but that range was 0.5 to 1.6, and it predicted the changes between one laboratory's films no better than assuming none. In–Zn and In–Ga–Zn oxides read 0.45 to 0.75, and no oxide of Hf or Zr could be checked. Other temperatures are nearly unchecked, and the cold values can be much lower still, as Si₃N₄'s was at 100 K.", "at_300_k_w_per_m_k": 0.987, "along_x_y_and_z_at_300_k_w_per_m_k": [0.938, 1.01, 1.01], "by_temperature_w_per_m_k": {"100 K": 0.422, "150 K": 0.631, "200 K": 0.788, "250 K": 0.903, "300 K": 0.987, "400 K": 1.09, "500 K": 1.16, "600 K": 1.19}}, "dielectric_response": {"method": "Perturbation theory in r²SCAN+rVV10 by our DFT code, on a shifted 2×2×2 mesh, with the ions' part from the harmonic modes at Γ. One soft mode can dominate that part in a cell.", "known_error": "These weren't themselves checked against measurements. In 356 oxide cells both constants were a median 2% above those of a method in VASP, whose static constant erred by about 25% against measured oxides. That one was 1.6 to 1.8 times too high for five of nine films with much La or Zr, and only 0.4 to 0.6 of the four highest measured constants, those of Nb₂O₅, SrTa₂O₆, LaLuO₃ and a bismuth borate.", "electronic_dielectric_constant": 5.43, "static_dielectric_constant": 26.7, "mean_born_charges_e": {"O": -2.6, "Ta": 6.08, "Ti": 5.35}}, "run_times": ["r²SCAN+rVV10 relaxation, perturbation theory with a field and Allen–Feldman sums in our DFT code (97 atoms): 456 s on 16 vCPUs (AMD EPYC)."]}